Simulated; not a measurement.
{"formula": "YPSe2S2", "space_group": "P-1", "property": "refractive index and optical absorption", "method": {"name": "r²SCAN+rVV10 by independent particles, moved to HSE06's gap, without excitons, local fields, phonons or spin–orbit coupling", "program": "dft", "known_error": "In our tests on 54 crystals with direct gaps over 1.2 eV, it missed the refractive index measured below the gap by 3% on average, while Abbe numbers were about a quarter too high, and absorption near the edge was often only half the measured."}, "notes": ["Local fields would lower the index and the absorption most for light polarised perpendicular to its layers. In our tests on four layered semiconductors, that index less the one within the layers was 0.2 to 0.6 too high, so a large birefringence may be half the real one, and a small one many times too small or of the wrong sign.", "The onsets share the error of HSE06's gap. In our tests on 150 semiconductors to which it gave 1 to 4 eV, HSE06 missed the measured gap by 0.3 eV on average, and was up to about 1 eV too narrow in ionic ones.", "Coordinates of k are in the reciprocal axes of the conventional cell.", "The remaining notes are on the crystal's structure and ground state.", "The gap in r²SCAN+rVV10 is typically 20 to 30% too narrow, by our tests."], "structure": {"cell": {"a": 6.489, "b": 6.548, "c": 7.028, "alpha": 88.51, "beta": 87.02, "gamma": 86.55}, "sites": [["Y", "2i", 0.2037, 0.2248, 0.0611], ["P", "2i", 0.2966, 0.7519, 0.7941], ["Se", "2i", 0.3724, 0.7629, 0.0995], ["Se", "2i", 0.4293, 0.2584, 0.393], ["S", "2i", 0.0972, 0.0034, 0.746], ["S", "2i", 0.1081, 0.5135, 0.7616]], "relaxed_in": "r²SCAN+rVV10", "starting_structure": "a calculated one from the Open Quantum Materials Database"}, "values": {"refractive_index_at_long_wavelengths": 2.45, "electronic_permittivity": 5.99, "refractive_index_at_589_nm": 2.6, "refractive_index_at_589_nm_by_polarisation": {"at 40° from b": 2.52, "at 42° from c": 2.56, "at 20° from a": 2.7}, "birefringence_at_long_wavelengths": 0.161, "birefringence_at_589_nm": 0.182, "abbe_number": null, "onset_of_direct_absorption_at_1_per_μm_eV": 3.01, "onset_above_band_gap_eV": 0.8, "onset_of_direct_absorption_at_10_per_μm_eV": 3.62, "direct_absorption_at_589_nm_per_μm": 0, "efficiency_of_an_ideal_solar_cell_0.5_μm_thick_by_direct_absorption_percent": 8.1}, "ground_state": {"method": "r²SCAN+rVV10", "program": "dft", "energy_above_hull_meV_per_atom": 5, "magnetic_order": "none"}, "notes_on_the_results": {"notes": ["Every transition is moved up by 0.58 eV, which makes the least direct gap 2.24 eV, as in HSE06. The band gap in HSE06 is 2.21 eV, and without phonons nothing is absorbed between the two.", "The transition across r²SCAN+rVV10's least direct gap, at a point near k = (0.13, 0.03, 0.36), is weak: its Kane energy 2|p|²/m is 0.03 eV, as a mean over polarisations. The first transition at that point whose mean Kane energy is 1 eV or more lies 2.25 eV higher.", "Direct absorption that is under 1 per μm, but can still matter in a thick piece, begins at the least direct gap of 2.24 eV.", "Some polarisation reaches 1 per μm at 2.40 eV, and at 3.17 eV all of them do, a spread of 0.77 eV. The first polarisation lies at 37° from c and the last at 28° from c, 65° apart. In between, the strongest absorption falls back to 1.0 per μm, at 2.56 eV.", "Up to 9 eV, the mean ε₂, smoothed by 0.1 eV, has peaks of 8.7 at 5.4 eV and 8.4 at 7.1 eV.", "The mean index rises by 0.1254 from 656 to 486 nm, for an Abbe number of 12.7, which doesn't count, since the crystal absorbs at or near those wavelengths.", "Sunlight (AM1.5G) offers 10.4 mA/cm² above the band gap of 2.21 eV, of which a film 500 nm thick on a mirror, with no reflection at its front, absorbs 4.6. With only the radiative loss of a perfect absorber with that gap, a film's efficiency would be 8.1%."]}, "run_times": {"this_property": ["HSE06 single point with band energies (12 atoms, 36 k-points, bands at 6 k-points): 21 s on 16 vCPUs (AMD EPYC).", "r²SCAN+rVV10 single point with independent-particle optics (12 atoms, 60 k-points, 30-point k-mesh for the optics, 125 bands, k·p interpolation between the k-points): 21 s on 16 vCPUs (AMD EPYC).", "r²SCAN+rVV10 single point with independent-particle optics (12 atoms, 60 k-points, 1 k-point for the optics, 32 empty bands): 13 s on 16 vCPUs (AMD EPYC).", "Together these used 15 vCPU-minutes."]}}